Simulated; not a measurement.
{"formula": "SiS2", "space_group": "I-42d", "property": "point defect", "of": {"defect": "Si on S's site"}, "method": {"name": "DD-RSH-CAM supercell at one k-point, with the atoms held where r²SCAN left them after a search in PBEsol, and corrected for its size", "program": "VASP 6.6.1, with our DFT code for the band gap and the permittivities, and pydefect 0.10.1 for the correction", "known_error": "This sort of defect wasn't checked systematically, but donors' levels deeper than 0.1 eV were 0.4 eV from measured ones on average, and anion vacancies' 0.2 eV."}, "notes": ["Charges from +4 to −2 were calculated, in a supercell of 48 atoms whose images lie 11.1 Å apart. There, at one mean-value k-point, away from Γ, VASP relaxed 20 defect structures with PBEsol, and then, with r²SCAN, the best at each charge that the defect held. A relaxation stops, often at its first step in the second functional, once it is predicted to gain under 4 meV more in the first or 8 meV in the second, and that gain is counted. One that runs out of steps may have up to 50 meV left. The size correction (after Kumagai and Oba) uses a static permittivity of 6.7 to 7.7 by axis.", "The remaining notes are on the crystal's structure and ground state.", "The measured crystal that matches it was made under high pressure, and may be only metastable at normal pressure.", "A real form can lie above another if it is made at high pressure or temperature. DFT can also misrank two forms, as r²SCAN puts rutile above anatase, and hcp Co above bcc.", "The gap in r²SCAN is typically 20 to 30% too narrow, by our tests."], "caution": "Some of these results are doubtful; see the notes after them.", "structure": {"cell": {"a": 5.553, "c": 8.7}, "sites": [["Si", "4a", 0, 0, 0], ["S", "8d", 0.2177, 0.25, 0.125]], "relaxed_in": "r²SCAN", "starting_structure": "a measured one from the Crystallography Open Database"}, "values": {"host_band_gap_eV": 4.9, "stable_charges": [4, 2, 1, 0, -1, -2], "further_charges_may_be_stable": true, "transition_levels": [{"charges": "+4/+2", "above_valence_band_eV": 0.87, "below_conduction_band_eV": 4.03}, {"charges": "+2/+1", "above_valence_band_eV": 1.45, "below_conduction_band_eV": 3.46}, {"charges": "+1/0", "above_valence_band_eV": 1.88, "below_conduction_band_eV": 3.03}, {"charges": "0/-1", "above_valence_band_eV": 3.06, "below_conduction_band_eV": 1.84}, {"charges": "-1/-2", "above_valence_band_eV": 4.55, "below_conduction_band_eV": 0.36}]}, "ground_state": {"method": "r²SCAN", "program": "our DFT code", "energy_above_hull_meV_per_atom": 22, "magnetic_order": "none"}, "notes_on_the_results": {"notes": ["VASP then ran DD-RSH-CAM on seven of the defect's structures and on the perfect cell, with the atoms held. Those are the states that were stable in r²SCAN or might become so, and the hybrid hasn't tested any other charge. The valence-band top is the perfect cell's highest level, moved by r²SCAN's step from its k-point to the true top, and the gap of 4.9 eV is DD-RSH-CAM's by our DFT code. DD-RSH-CAM's share of exact exchange falls from 100% at short range to 21% at long range, which is the inverse of the crystal's electronic permittivity, and is half way between at 0.4 Å.", "As the Fermi level rises through the gap, the defect's charge goes from +4 to +2, then +1, then 0, then −1, then −2. (+4/+2) lies 0.87 eV above the valence-band top and 4.03 eV below the conduction-band bottom. It takes more than one electron at once (negative U), and there the charge +3 lies 0.64 eV higher. (+2/+1) lies 1.45 eV above the valence-band top and 3.46 eV below the conduction-band bottom. (+1/0) lies 1.88 eV above the valence-band top and 3.03 eV below the conduction-band bottom. (0/−1) lies 3.06 eV above the valence-band top and 1.84 eV below the conduction-band bottom. (−1/−2) lies 4.55 eV above the valence-band top and 0.36 eV below the conduction-band bottom.", "Counting from the valence-band top, the study from r²SCAN's energies, in HSE06's gap of 4.2 eV, has (+4/+2) at 0.46 eV; (+2/+1) at 0.99 eV; (+1/0) at 1.55 eV; (0/−1) at 2.60 eV; (−1/−2) at 4.02 eV. That puts (+4/+2) 3.75 eV, (+2/+1) 3.22 eV, (+1/0) 2.65 eV, (0/−1) 1.60 eV and (−1/−2) 0.18 eV below HSE06's conduction-band bottom.", "At a charge of −2, it has 2 Si at 2.21 Å, where S had 2 Si at 2.14 Å, and lies 0.4 Å off the site. At a charge of −1, with one unpaired electron and 69% of the atoms' spin on one Si, it has 2 Si at 2.29 Å, where S had 2 Si at 2.14 Å, and lies 0.4 Å off the site. At a charge of 0, it has 2 Si at 2.37 to 2.44 Å, where S had 2 Si at 2.14 Å, and lies 0.7 Å off the site. At a charge of +1, with one unpaired electron and 62% of the atoms' spin on one Si, it has 2 Si at 2.36 to 2.50 Å and 1 S at 2.42 Å, where S had 2 Si at 2.14 Å, and lies 0.6 Å off the site, and one S atom has moved 0.9 Å towards the defect's site. At a charge of +2, it has 4 S at 2.37 to 2.81 Å, where S had 2 Si at 2.14 Å (of which 2 Si are now 3.21 to 3.75 Å away), and lies 2.0 Å off the site, and 2 S atoms have moved 0.6 to 0.7 Å towards the defect's site.", "No charge more positive than +4 was calculated, though it may reach one, so a level may be missing. At a charge of +2 it has moved so far that it is really an interstitial beside a vacancy. Only the nearest neighbours are listed, so longer bonds may be left out.", "The remaining notes are on the crystal's structure and ground state.", "The crystal lies 22 meV per atom above another structure of this formula, one built by analogy with a form of GeS₂, in space group P2_1/c, whose strongest bonds, judged by their lengths, form layers."]}, "run_times": {"this_property": ["Our DFT code, r²SCAN DFPT permittivity and Born charges with their ground state (6 atoms, 75 k-points, further k-points of its own for the field's response): 9 s on 4 vCPUs (AMD EPYC).", "Our DFT code, RPA@r²SCAN dielectric matrix at one q-point with its ground state (6 atoms, 4 k-points, 1,204 empty bands, 150 eV screening cutoff): 11 s on 16 vCPUs (AMD EPYC).", "Our DFT code, DD-RSH-CAM single point (6 atoms, 75 k-points): 11 s on 16 vCPUs (AMD EPYC).", "Our DFT code, DD-RSH-CAM's screened stand-in single point with band energies (6 atoms, 75 k-points, bands at 2 k-points): 20 s on 16 vCPUs (AMD EPYC).", "Our DFT code, r²SCAN single point (6 atoms, 75 k-points): 5 s on 4 vCPUs (AMD EPYC).", "Our DFT code, HSE06 single point with band energies (6 atoms, 75 k-points, bands at 2 k-points): 17 s on 16 vCPUs (AMD EPYC).", "Our DFT code, r²SCAN single point with band energies (6 atoms, 128 k-points, bands at 4 k-points): 5 s on 4 vCPUs (AMD EPYC).", "Our DFT code, r²SCAN DFPT Γ-point phonons, permittivity and Born charges with their ground state (6 atoms, 75 k-points, further k-points of its own for the field's response): 19 s on 4 vCPUs (AMD EPYC).", "pydefect, finite-size charge corrections, 28 runs: 2 to 4 s each on 4 vCPUs, summing to 61 s.", "Its runs, timed or not, include those on the perfect crystal, and the semilocal search for the defect's structures."]}}